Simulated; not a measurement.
{"formula": "Cu6AuZn12", "space_group": "R-3", "property": "plasma frequency and Fermi velocity", "method": {"name": "r²SCAN", "program": "The DFT code and BoltzTraP2 26.3.1", "known_error": "In our tests on 28 metals, its plasma frequencies missed the measured ones by 13% in the median and were mostly too high, most of all in the magnets Fe and FeSn, at 1.7 and 2.6 times the measured."}, "notes": ["The sums over the Fermi surface are at 300 K, without spin–orbit coupling. The plasma frequency is Drude's, unscreened. All electrons are taken to have one mean free path λ, which isn't calculated. Correlations that make electrons heavier are left out."], "caution": "Some of these results are doubtful; see the notes after them.", "structure": {"cell": {"a": 11.554, "c": 6.484}, "sites": [["Cu", "18f", 0.0337, 0.2787, 0.3289], ["Au", "3a", 0, 0, 0], ["Zn", "18f", 0.0132, 0.1435, 0.6601], ["Zn", "18f", 0.0633, 0.5597, 0.6713]], "relaxed_in": "r²SCAN", "starting_structure": "a calculated one from the Alexandria database"}, "values": {"plasma_frequency_eV": 8.29, "rms_fermi_velocity_1e5_m_per_s": 12.3, "resistivity_times_mean_free_path_1e-16_ohm_m2": 9.09, "lowest_plasma_frequency_eV": 8.12, "highest_plasma_frequency_eV": 8.63, "resistivity_times_mean_free_path_along_best_axis_1e-16_ohm_m2": 8.48, "resistivity_times_mean_free_path_along_worst_axis_1e-16_ohm_m2": 9.43}, "ground_state": {"method": "r²SCAN", "program": "dft", "energy_above_hull_meV_per_atom": 49, "magnetic_order": "none"}, "notes_on_the_results": {"notes": ["The plasma frequency is 8.12 eV in the ab plane and 8.63 along c, with a root mean square of 8.29. On their own k-mesh, these sums have 0.23 states per eV and atom at the Fermi level.", "The resistivity times λ is 9.43 × 10⁻¹⁶ Ω m² in the ab plane and 8.48 along c, with a harmonic mean of 9.09.", "A check of the slopes at some points suggests that the interpolation makes the plasma frequency about 5% too low."]}, "run_times": {"this_property": ["r²SCAN single point with band energies, 27 runs (19 atoms, 6×6×6 k-mesh): from 31 s (bands at 585 k-points) to 2.4 min (bands at 804 k-points) on 16 vCPUs, summing to 37 min.", "BoltzTraP2, band interpolation and Boltzmann transport, 4 runs (19 atoms, 7 bands): from 13 s (60 irreducible k-points) to 17 s (1,170 irreducible k-points) on 4 vCPUs (AMD EPYC), summing to 60 s.", "BoltzTraP2, band interpolation and Boltzmann transport, 2 runs (19 atoms, 7 bands): 44 s (3,299 irreducible k-points) and 5.7 min (10,451 irreducible k-points) on 32 vCPUs (Intel Xeon).", "Together these used 13 vCPU-hours."]}}